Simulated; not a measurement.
{"material": "amorphous SiO₂/largely crystalline HfO₂ with an oxide layer of 50% Ce and 50% Ge", "family": "dipole layers between amorphous silica and largely crystalline hafnia", "design": {"dopant": "Ge", "codopant": "Ce", "share": 50}, "added_cations_1e14_per_cm2": {"Ce": 3.63, "Ge": 3.63}, "method": "Learned potentials made this structure. NEP89 quenched the two films, and PET-MAD relaxed them, and then, with every mass set to 25 u, melted the middle of the stack at 5000 K, held it at 3200 K for 4.5 ps, cooled it to 1400 K in 9 ps and then to 100 K, and relaxed it. r²SCAN at 500 eV (PAW, Γ point, dipole correction) then relaxed it for up to 12 steps, towards 0.12 eV/Å. Atoms tagged 0 stayed where the potentials put them, and those tagged 2 moved as one body. The undoped stacks' and crystalline oxides' values were calculated beforehand in the DFT code, with the same PAW files. A threshold shift is the vacuum step of a blank, which is the same stack with a layer of HfO₂, less this stack's.", "check_against_measurements": "This method missed its check: for six elements, differences between mean shifts were 0.32 V off, where 0.25 was allowed and predicting no change gives 0.44. That supports a large change's direction, and not its size. The other quantities are unchecked. No measured shift was compared for Ce. No measured shift was compared for Ge.", "limits": "There is no silicon channel, gate metal or fixed charge, and the layer was put at the interface by hand. The potentials have no explicit long-range electrostatics. PET-MAD's energies favour large dipoles more than r²SCAN's do, so it probably exaggerates differences between layers. The slab's free faces can set its gap. The melt's height is fixed by an assumed volume for each oxide, which the added thickness mostly repeats.", "note": "This is one small glass. Its step scatters from glass to glass by 0.6 to 1.2 V, depending on the layer, so only the mean of many is a prediction. A state's shares are as the DFT code divides it among the atoms, and another division would give other shares.", "zero_of_the_shifts": "The blank only adds HfO₂ to HfO₂, which should shift nothing, yet its vacuum step lies 0.26 ± 0.05 V from that of the stack with no layer, for an unknown cause. So the zero of these shifts is unsure by about that much, and those from the blank were mostly more negative than the measured ones.", "threshold_shift_of_all_cells_V": {"mean": -0.392, "standard_error": 0.061, "cells": 122, "mean_from_the_stack_with_no_layer": -0.126}, "r2SCAN": {"vacuum_step_hafnia_less_silica_eV": -1.706, "slab_gap_eV": 1.274, "highest_filled_state_shares": {"Si": 0.01, "O": 0.96, "Hf": 0.02, "Ce": 0.01, "Ge": 0.0}, "lowest_empty_state_shares": {"Si": 0.0, "O": 0.03, "Hf": 0.0, "Ce": 0.97, "Ge": 0.0}, "threshold_shift_V": -0.436, "largest_force_left_eV_per_angstrom": 0.093, "dopants": {"Ce": {"effective_coordination_number": 4.48, "oxygen_bond_angstrom": 2.208, "share_of_its_oxygens_on_Si": 0.39, "share_of_its_oxygens_on_Hf": 0.44}, "Ge": {"effective_coordination_number": 4.33, "oxygen_bond_angstrom": 1.786, "share_of_its_oxygens_on_Si": 0.18, "share_of_its_oxygens_on_Hf": 0.65}}, "Si_O_Si_bridges": 42, "oxygens_on_one_Si": 12, "O_O_bonds": 0}, "structure_from_the_learned_potentials": {"cell_angstrom": [10.5, 10.5, 29.0], "elements": "Si Si O O O Si O Si Si O O Si O O Si O O O O O O Si O O Si Si Si Si O O O Si O O O O Si O Si O O O O O Si O O O Si O O Si O Si O O Si O O O Si O Si O O O O O Si O Si O Hf O Hf O O O O O O O O O Hf Hf Hf Hf O O O O O O O Hf Hf Hf O O O O O Hf Hf O O O O Hf O Hf O O O Hf O Hf Hf O Hf O O Hf O O O O Hf Hf Hf O Hf O O O O O Hf O Hf O O O O O O O Ce Ce O O Ge O O O O Ge Ge Ce O O O Ge Ce O O O", "tags": "110100111011100001001011010000100110001000000011011111000101111100111011111111111121212121222112112221222221222212122122121212212121112121111222111111111111111111111111", "positions_angstrom": [[0.497, 6.399, 10.114], [5.591, 7.45, 9.288], [6.332, 1.3, 5.011], [8.909, 9.212, 14.045], [5.314, 8.679, 8.219], [4.929, 1.329, 5.865], [2.979, 9.939, 12.189], [8.541, 4.755, 10.108], [9.382, 0.798, 11.828], [9.841, 3.925, 6.738], [4.038, 1.73, 11.661], [6.915, 5.262, 16.545], [1.224, 3.394, 11.288], [1.359, 10.039, 5.258], [8.41, 9.022, 7.206], [3.289, 8.158, 5.438], [5.456, 6.79, 6.235], [9.219, 4.104, 11.445], [3.045, 9.826, 7.451], [9.927, 9.384, 6.776], [4.387, 6.464, 9.788], [8.284, 3.799, 7.2], [1.901, 1.075, 10.251], [7.838, 1.043, 12.284], [10.483, 0.13, 5.903], [7.148, 6.874, 11.445], [7.74, 1.018, 5.786], [6.879, 6.454, 6.929], [4.402, 2.863, 5.945], [0.426, 1.409, 6.773], [9.819, 1.702, 10.555], [3.821, 6.833, 6.217], [3.861, 0.31, 5.175], [6.613, 5.709, 18.132], [0.57, 5.961, 11.697], [8.003, 7.577, 6.6], [0.567, 2.962, 7.165], [3.082, 6.84, 7.696], [0.79, 2.249, 10.212], [7.867, 2.301, 6.772], [8.279, 9.181, 8.798], [9.19, 0.723, 5.032], [6.716, 6.516, 8.548], [3.444, 5.372, 5.591], [4.472, 10.071, 8.224], [1.948, 3.514, 6.59], [4.2, 1.094, 14.336], [4.17, 10.407, 9.773], [2.856, 9.693, 5.821], [0.196, 7.972, 9.779], [5.959, 2.645, 13.183], [3.294, 5.769, 8.843], [6.123, 7.924, 10.731], [7.315, 1.883, 13.577], [8.104, 3.951, 8.792], [0.556, 2.949, 8.783], [3.469, 4.04, 6.54], [10.332, 1.149, 13.082], [7.447, 10.14, 6.568], [7.003, 0.88, 14.871], [4.409, 2.216, 13.151], [3.848, 6.427, 14.18], [0.2, 4.403, 12.054], [9.71, 5.68, 9.456], [3.98, 4.497, 8.046], [5.157, 0.792, 7.399], [1.851, 5.706, 9.536], [7.214, 5.42, 10.745], [3.243, 0.497, 10.978], [7.414, 4.981, 6.504], [9.232, 8.676, 10.135], [6.068, 3.906, 16.208], [4.146, 6.564, 19.903], [0.63, 4.72, 18.418], [5.797, 9.325, 18.644], [2.37, 5.476, 19.976], [2.651, 10.328, 16.367], [6.066, 5.456, 20.498], [2.315, 0.125, 20.175], [9.405, 7.891, 20.296], [1.696, 2.458, 15.405], [9.501, 2.642, 20.038], [2.394, 9.641, 23.98], [5.842, 7.983, 20.3], [2.392, 2.957, 22.455], [10.185, 2.432, 14.667], [5.892, 8.206, 22.46], [9.616, 8.999, 18.518], [4.142, 6.803, 21.974], [4.08, 10.371, 18.494], [9.394, 9.638, 23.985], [7.642, 9.325, 22.168], [2.392, 1.581, 23.927], [0.756, 7.729, 18.443], [2.418, 2.697, 20.301], [4.144, 0.292, 23.552], [7.578, 6.768, 19.833], [7.599, 1.438, 19.758], [2.393, 6.832, 23.93], [0.643, 9.325, 22.164], [0.645, 6.804, 21.973], [2.505, 7.971, 20.369], [0.642, 4.075, 22.162], [5.892, 2.958, 22.455], [7.644, 0.291, 23.553], [2.39, 4.39, 23.981], [7.641, 6.805, 21.974], [7.009, 0.633, 17.96], [4.141, 1.554, 21.971], [7.643, 5.541, 23.553], [0.645, 1.553, 21.969], [9.393, 2.957, 22.454], [7.349, 3.211, 18.563], [5.894, 4.386, 23.984], [2.766, 4.743, 16.685], [4.142, 5.541, 23.555], [7.644, 1.553, 21.97], [2.536, 3.923, 18.54], [0.643, 5.541, 23.552], [9.393, 6.828, 23.927], [0.622, 1.247, 19.795], [4.143, 4.075, 22.166], [0.073, 0.487, 15.608], [9.393, 8.207, 22.459], [9.437, 8.747, 16.5], [4.146, 9.328, 22.163], [9.393, 1.577, 23.923], [8.371, 2.952, 14.096], [2.394, 8.208, 22.457], [2.463, 9.134, 18.721], [0.644, 0.292, 23.551], [9.701, 2.649, 16.639], [0.513, 6.302, 19.826], [8.562, 7.569, 11.126], [5.892, 9.635, 23.989], [1.433, 2.114, 18.073], [9.393, 4.388, 23.982], [4.125, 7.866, 18.35], [4.084, 1.302, 19.897], [5.755, 2.754, 20.326], [9.311, 3.933, 18.032], [5.894, 1.575, 23.922], [7.643, 4.075, 22.165], [5.89, 6.826, 23.93], [5.634, 9.603, 16.542], [6.468, 6.562, 15.609], [5.426, 8.634, 14.078], [9.536, 9.844, 11.165], [2.479, 4.698, 14.755], [3.298, 9.537, 14.278], [5.941, 0.218, 20.182], [1.323, 8.574, 14.56], [1.479, 1.111, 16.589], [7.634, 8.305, 18.374], [0.728, 10.281, 18.209], [0.373, 4.174, 13.658], [8.514, 5.107, 16.617], [5.495, 6.87, 14.13], [10.342, 9.294, 15.049], [7.272, 9.145, 15.438], [3.579, 3.554, 13.489], [4.371, 4.784, 18.826], [9.24, 0.145, 19.711], [5.995, 4.221, 19.225], [5.602, 1.737, 16.546], [4.199, 2.394, 18.11], [9.092, 5.468, 19.609], [6.755, 6.558, 12.968]]}, "structure_after_r2SCAN": {"cell_angstrom": [10.5, 10.5, 29.0], "elements": "Si Si O O O Si O Si Si O O Si O O Si O O O O O O Si O O Si Si Si Si O O O Si O O O O Si O Si O O O O O Si O O O Si O O Si O Si O O Si O O O Si O Si O O O O O Si O Si O Hf O Hf O O O O O O O O O Hf Hf Hf Hf O O O O O O O Hf Hf Hf O O O O O Hf Hf O O O O Hf O Hf O O O Hf O Hf Hf O Hf O O Hf O O O O Hf Hf Hf O Hf O O O O O Hf O Hf O O O O O O O Ce Ce O O Ge O O O O Ge Ge Ce O O O Ge Ce O O O", "tags": "110100111011100001001011010000100110001000000011011111000101111100111011111111111121212121222112112221222221222212122122121212212121112121111222111111111111111111111111", "positions_angstrom": [[0.492, 6.48, 10.036], [5.586, 7.448, 9.281], [6.332, 1.3, 5.011], [8.932, 9.498, 13.986], [5.314, 8.679, 8.219], [4.929, 1.329, 5.865], [3.059, 10.143, 12.237], [8.547, 4.812, 10.066], [9.362, 0.887, 11.829], [9.841, 3.925, 6.738], [4.1, 1.898, 11.555], [6.997, 5.674, 16.474], [1.255, 3.469, 11.27], [1.359, 10.039, 5.258], [8.41, 9.022, 7.206], [3.289, 8.158, 5.438], [5.456, 6.79, 6.235], [9.268, 4.18, 11.386], [3.045, 9.826, 7.451], [9.927, 9.384, 6.776], [4.38, 6.468, 9.793], [8.284, 3.799, 7.2], [1.923, 1.136, 10.268], [7.817, 1.21, 12.244], [10.483, 0.13, 5.903], [7.162, 6.926, 11.429], [7.74, 1.018, 5.786], [6.879, 6.454, 6.929], [4.402, 2.863, 5.945], [0.426, 1.409, 6.773], [9.836, 1.762, 10.56], [3.821, 6.833, 6.217], [3.861, 0.31, 5.175], [6.714, 6.173, 18.045], [0.589, 6.07, 11.626], [8.003, 7.577, 6.6], [0.567, 2.962, 7.165], [3.082, 6.84, 7.696], [0.805, 2.302, 10.22], [7.867, 2.301, 6.772], [8.279, 9.181, 8.798], [9.19, 0.723, 5.032], [6.716, 6.516, 8.548], [3.444, 5.372, 5.591], [4.472, 10.071, 8.224], [1.948, 3.514, 6.59], [4.22, 1.418, 14.25], [4.182, 10.441, 9.772], [2.856, 9.693, 5.821], [0.195, 8.06, 9.754], [5.985, 2.916, 13.071], [3.292, 5.77, 8.84], [6.125, 7.954, 10.71], [7.335, 2.15, 13.477], [8.104, 3.951, 8.792], [0.556, 2.949, 8.783], [3.469, 4.04, 6.54], [10.294, 1.291, 13.09], [7.447, 10.14, 6.568], [7.024, 1.211, 14.817], [4.431, 2.491, 13.016], [3.863, 6.727, 14.148], [0.236, 4.516, 11.979], [9.683, 5.77, 9.398], [3.98, 4.497, 8.046], [5.157, 0.792, 7.399], [1.823, 5.729, 9.48], [7.238, 5.466, 10.753], [3.3, 0.62, 10.954], [7.414, 4.981, 6.504], [9.229, 8.74, 10.14], [6.157, 4.313, 16.142], [4.214, 7.057, 19.821], [0.724, 5.247, 18.282], [5.852, 9.805, 18.57], [2.44, 5.97, 19.88], [2.683, 10.707, 16.355], [6.147, 5.951, 20.412], [2.376, 0.616, 20.078], [9.473, 8.403, 20.198], [1.725, 2.771, 15.321], [9.608, 3.158, 19.943], [2.471, 10.158, 23.885], [5.907, 8.477, 20.204], [2.469, 3.474, 22.36], [10.187, 2.688, 14.613], [5.969, 8.723, 22.365], [9.667, 9.495, 18.431], [4.219, 7.32, 21.879], [4.16, 10.877, 18.416], [9.471, 10.154, 23.89], [7.719, 9.842, 22.073], [2.469, 2.098, 23.832], [0.831, 8.252, 18.354], [2.505, 3.198, 20.21], [4.221, 0.809, 23.457], [7.654, 7.253, 19.741], [7.66, 1.938, 19.678], [2.47, 7.348, 23.835], [0.72, 9.841, 22.07], [0.722, 7.32, 21.878], [2.578, 8.462, 20.27], [0.719, 4.591, 22.067], [5.97, 3.475, 22.36], [7.721, 0.807, 23.458], [2.467, 4.906, 23.886], [7.718, 7.322, 21.879], [7.006, 1.145, 17.862], [4.218, 2.07, 21.876], [7.72, 6.058, 23.458], [0.722, 2.07, 21.874], [9.47, 3.474, 22.359], [7.466, 3.719, 18.53], [5.971, 4.903, 23.889], [2.875, 5.059, 16.548], [4.219, 6.058, 23.461], [7.721, 2.07, 21.875], [2.612, 4.419, 18.446], [0.72, 6.057, 23.458], [9.47, 7.345, 23.833], [0.695, 1.757, 19.724], [4.22, 4.592, 22.072], [0.088, 0.822, 15.59], [9.47, 8.724, 22.364], [9.466, 9.122, 16.436], [4.223, 9.844, 22.068], [9.47, 2.094, 23.828], [8.406, 3.217, 13.97], [2.471, 8.724, 22.363], [2.532, 9.638, 18.617], [0.721, 0.809, 23.456], [9.756, 3.042, 16.587], [0.599, 6.818, 19.728], [8.576, 7.627, 11.139], [5.969, 10.152, 23.894], [1.54, 2.598, 18.004], [9.47, 4.904, 23.887], [4.187, 8.357, 18.263], [4.154, 1.799, 19.818], [5.815, 3.257, 20.235], [9.425, 4.4, 17.946], [5.971, 2.092, 23.827], [7.72, 4.592, 22.07], [5.967, 7.343, 23.835], [5.65, 10.024, 16.447], [6.495, 6.959, 15.56], [5.489, 8.912, 13.978], [9.482, 9.924, 11.173], [2.492, 4.964, 14.625], [3.38, 9.844, 14.319], [6.024, 0.711, 20.102], [1.368, 8.951, 14.536], [1.482, 1.49, 16.579], [7.684, 8.811, 18.286], [0.774, 10.802, 18.109], [0.403, 4.367, 13.588], [8.597, 5.531, 16.506], [5.514, 7.148, 14.066], [10.365, 9.65, 14.983], [7.29, 9.465, 15.35], [3.599, 3.838, 13.305], [4.447, 5.283, 18.731], [9.288, 0.658, 19.599], [6.072, 4.714, 19.135], [5.632, 2.144, 16.448], [4.318, 2.878, 18.026], [9.188, 5.981, 19.503], [6.742, 6.651, 12.955]]}, "run_times": ["melt and quench of 2 cells with the learned potential PET-MAD, 64 runs (168 atoms): 2,917 to 5,629 s each on 4 vCPUs (AMD EPYC, Intel Xeon).", "r²SCAN relaxation, 128 runs (168 atoms): 474 to 12,619 s each on 16 vCPUs (AMD EPYC, Intel Xeon).", "HSE06 single point, 4 runs (168 atoms): 518 to 1,249 s each on 16 vCPUs (AMD EPYC, Intel Xeon)."]}